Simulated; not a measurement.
{"formula": "Li2ZrF6", "space_group": "P-31m", "property": "the optical frequencies, with the atoms that move in each", "method": {"name": "lattice dynamics at Γ, starting from the crystal as relaxed in B3LYP", "program": "our DFT code", "run_in": "B3LYP", "as_run": ["Our DFT code calculated the vibrations at Γ by perturbation theory in B3LYP, for the relaxed crystal."], "in_general": "The harmonic frequencies at the zone centre of the primitive cell are calculated in the ground state's own method and magnetic order, for a metal or an insulator. They leave out the longitudinal shift, anharmonicity and the rest of the zone, so they can't show that a crystal is stable. Against 15 or more crystals' measurements, r²SCAN's and HSE06's highest frequency was typically 2 or 3% off, more if soft. Our DFT code gives the force constants, or VASP the forces on displaced atoms, from which our own scripts take them. The scripts impose the crystal's symmetry and the acoustic sum rule, and find the modes."}, "notes": ["Our DFT code calculated the vibrations at Γ by perturbation theory in B3LYP, for the relaxed crystal."], "structure": {"cell": {"a": 5.011, "c": 4.683}, "sites": [["Li", "2c", "1/3", "2/3", 0], ["Zr", "1b", 0, 0, 0.5], ["F", "6k", 0.3273, 0, 0.2438]], "relaxed_in": "B3LYP", "starting_structure": "a measured one from the Crystallography Open Database"}, "values": {"lowest_optical_vibration_at_Γ_in_cm⁻¹": 166, "highest_vibration_at_Γ_without_the_longitudinal_shift_in_cm⁻¹": 570}, "notes_on_the_results": {"notes": ["Optical vibrations at Γ in cm⁻¹, each with the element that has the largest share of its kinetic energy: 166 (×2, 100% F), 175 (67% F), 180 (×2, 76% F), 201 (99% F), 228 (99% Li), 233 (×2, 89% F), 241 (×2, 99% F), 261 (100% F), 272 (×2, 83% Li), 296 (73% Li), 302 (100% F), 345 (×2, 86% Li), 438 (×2, 70% F), 472 (×2, 86% F), 486 (54% F), 570 (100% F). In a polar crystal these are the transverse frequencies.", "Each element's frequency in cm⁻¹, if one of its atoms moved in every primitive cell, all in step, with the other atoms held, as a root mean square over sites and directions: Li 307, Zr 262 and F 309. The root mean square of all the frequencies at Γ, with the three acoustic ones as zero, is 304 cm⁻¹."]}, "run_times": {"this_calculation": ["Our DFT code, B3LYP DFPT Γ-point phonons with their ground state (9 atoms, 96 k-points): 3.1 min on 16 vCPUs (AMD EPYC)."]}}